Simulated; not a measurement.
{"property": "adsorption energy", "adsorbate": "MeNH2", "adsorbate_name": "methylamine", "adsorbate_formula": "CH5N", "surface": "bare anatase TiO₂(101)", "series": ["Adsorption of ammonia and the methylamines on bare anatase TiO₂(101), changing the number of methyl groups", "Adsorption of ammonia and the primary amines, RNH2, on bare anatase TiO₂(101), changing the group R", "Adsorption of MeNH2 on bare oxides, changing the oxide"], "definition": "The energy of the slab with one adsorbate, less those of the relaxed clean slab and the free adsorbate, so that a negative one means binding. It has no zero-point, thermal or spin–orbit term.", "method": "Plane-wave PAW DFT, with a dipole correction and Gaussian smearing of 0.01 eV, extrapolated to none. r²SCAN+rVV10 relaxed the slabs at a cutoff of 570 eV with the Γ point. rev-vdW-DF2, RPBE-D3, HSE06-D3 and ωB97M-V are self-consistent single points on those structures, at 510 eV (570 for ωB97M-V). D3 is the dftd3 library's, with zero damping for RPBE and Becke–Johnson damping for HSE06. The free adsorbate is in a box, at Γ. The DFT code's cutoffs are the middle of a smooth edge, and its single points have its search for lower electronic states. The slab's runs have no spin, and that with the adsorbate was tested for a magnetic state.", "slab": "The slab was cut from the bulk crystal, with 4 corrugated layers, of which the lowest is held. Its back is bare and relaxed. Its cell has 96 O and 48 Ti, and one adsorbate on one side, which is 0.86 per nm².", "search": "The learned potential PET-MAD with D3 proposed poses from 80 starts and 48 further moves. DFT took a few steps in 10 trials, and went on to relax 4. The search was for the whole molecule, and didn't look for its reactions, whose products may lie much lower. Starts were put in contact, so a barrier may lie between the gas and a structure here.", "known_errors": "Against 25 measured energies of small molecules on bare MgO, TiO₂ and ZnO, r²SCAN+rVV10 passed our check. It missed them by 0.12 eV on average (20% of their mean), always binding too strongly, and changes between like cases by 0.08 eV (23%). The other methods' errors in the energies were 9% in rev-vdW-DF2, 17% in RPBE-D3, 24% in HSE06-D3 and 19% in ωB97M-V. In 76 adsorptions of molecules on silicon and, less often, its oxide and nitride, mostly weak ones, the mean differences from our values corrected to CCSD(T) were 8% (0.05 eV) for r²SCAN+rVV10, 10% for rev-vdW-DF2, 12% for ωB97M-V, 15% for RPBE-D3 and 17% for HSE06-D3. In 70 random cases, two searches that were at least as thorough as this one differed by over 0.05 eV in five (by up to 1.2 eV, or about 50%), and in a sixth only one of them found a minimum with the molecule whole. So a lower structure is missed in a few per cent or more. In 25 cases, 1.3 to 2 times the area moved the energy by 0.02 eV on average (1%), and 0.19 at most. In 27 cases on nine crystalline faces, a slab half as thick again moved it by 0.01 eV on average (1%) and 0.08 at most, but on rutile TiO₂(110) the thickness moved it by up to 0.3 eV (12%).", "adsorption_energy_eV": {"r²SCAN+rVV10": -1.47, "rev-vdW-DF2": -1.32, "RPBE-D3": -1.3, "HSE06-D3": -1.46, "ωB97M-V": -1.48}, "agreement": "The 5 functionals agree on the sign. They span 0.18 eV, or 12% of r²SCAN+rVV10's value.", "log10_of_the_desorption_rate_per_s": {"about": "Only an estimate, which takes the binding energy for the barrier. Its prefactor of 1e15 per second is assumed, and could be off by two or three powers of ten. Each 0.1 eV of error in the energy is about another, and r²SCAN+rVV10 mostly binds too strongly, so the true rate is probably higher, and may lie outside the range. A reaction may come first.", "150 °C": {"r²SCAN+rVV10": -3, "range_over_the_functionals": [-3, 0]}, "300 °C": {"r²SCAN+rVV10": 2, "range_over_the_functionals": [2, 4]}}, "in_r²SCAN+rVV10": {"geometry": {"about": "A bond here is a distance within 0.4 Å of the sum of two covalent radii, or 0.3 Å with H.", "binding": "Its N is bonded to 1 Ti of the surface.", "bonds_to_the_surface": {"adsorbate N (which had bonds to 1 C and 2 H) to surface Ti (which had bonds to 5 O)": {"ang": [2.25], "bond_index_ICOBI": [0.34]}}, "height_of_its_lowest_N_over_the_outermost_O_ang": 1.34, "its_most_changed_bonds_free_and_adsorbed_ang": {"C–N": [[1.462, 1.474]], "N–H": [[1.012, 1.019], [1.012, 1.016]], "C–H": [[1.098, 1.092], [1.09, 1.088], [1.09, 1.089]]}, "angles_free_and_adsorbed_deg": {"at its bonded N": [[106.2, 110.2, 110.2], [106.4, 110.1, 110.5]]}, "largest_move_in_the_slab_but_for_H_ang": {"Ti": 0.15}, "shortest_distance_to_its_periodic_images_ang": 8.37}, "parts_of_the_energy_eV": {"straining_the_slab": 0.21, "straining_the_adsorbate": 0.02, "joining_the_two_in_those_shapes": -1.7}, "rVV10's_term_within_the_whole_eV": -0.21, "bader_charges_e": {"net_on_the_adsorbate's_atoms": 0.12, "at_its_closest_bonds_before_and_after": {"adsorbate N (which had bonds to 1 C and 2 H)": [-1.03, -1.11], "surface Ti (which had bonds to 5 O)": [2.29, 2.33]}}, "dipole_of_the_free_adsorbate_debye": 1.31, "shift_of_the_vacuum_level_on_adsorption_eV": -0.81, "structure": {"about": "In Å, from the slab's nearest atom, with z along the outward normal.", "cell_ang": [[11.325, 0.0, 0.0], [0.0, 10.247, 0.0], [0.0, 0.0, 30.0]], "adsorbate": ["C 1.11 -0.76 2.93", "N -0.08 -0.88 2.07", "H 0.90 -1.02 3.96", "H 1.89 -1.42 2.55", "H 1.47 0.27 2.88", "H -0.86 -0.40 2.49", "H -0.35 -1.86 1.98"], "nearest_atoms_of_the_slab": ["Ti 0.00 0.00 0.00", "O -1.86 -3.46 0.71", "O -1.92 -0.47 0.06", "O 1.90 -0.47 0.04", "O -0.01 -1.90 -0.73", "O 1.85 -3.46 0.71", "O 0.00 1.66 0.79", "Ti -1.90 -2.29 -0.74", "Ti 1.88 -2.30 -0.73", "O 3.76 1.63 0.73", "Ti 3.78 0.03 -0.16", "O 3.77 -1.93 -0.71"]}}, "orbital_levels_from_the_vacuum_eV": {"about": "A thin slab's edges differ from a thick crystal's, and may be those of either face. An empty level within 1.2 eV of the vacuum is left out.", "r²SCAN+rVV10": {"clean_slab_over_the_whole_zone": {"highest_filled": -7.73, "lowest_empty": -4.96}, "free_adsorbate": {"highest_filled": -5.67}, "clean_slab_on_the_mesh": {"highest_filled": -7.85, "lowest_empty": -4.96}, "with_the_adsorbate_on_the_mesh": {"highest_filled": -7.04, "lowest_empty": -4.15, "shares_of_those_on_the_adsorbate": [0.0, 0.0]}}, "HSE06": {"clean_slab_over_the_whole_zone": {"highest_filled": -8.46, "lowest_empty": -4.55}, "free_adsorbate": {"highest_filled": -6.5}, "clean_slab_on_the_mesh": {"highest_filled": -8.58, "lowest_empty": -4.55}, "with_the_adsorbate_on_the_mesh": {"highest_filled": -7.76, "lowest_empty": -3.74, "shares_of_those_on_the_adsorbate": [0.0, 0.0]}}}, "runs_below": "They are those on the slab with its adsorbate, and any that ran out of memory. The references' had like inputs, and are left out with their warnings. The first steps were stopped after six on purpose, which the DFT code can call a failure.", "run_times": ["search for poses with the learned potential PET-MAD-S 1.6.0 and D3 (151 atoms): 1,375 s on 16 vCPUs (AMD EPYC).", "r²SCAN+rVV10 first steps from several poses in the DFT code, 3 runs (151 atoms): 178 to 716 s each on 8 vCPUs (AMD EPYC, Intel Xeon).", "r²SCAN+rVV10 relaxation, 4 runs (151 atoms): 71 to 213 s each on 8 vCPUs (AMD EPYC, Intel Xeon).", "r²SCAN+rVV10 single point, 2 runs (151 atoms): 195 to 289 s each on 8 vCPUs (AMD EPYC).", "rev-vdW-DF2 and RPBE single points (151 atoms): 77 s on 8 vCPUs (Intel Xeon).", "HSE06 single point (151 atoms): 772 s on 8 vCPUs (AMD EPYC).", "run in the DFT code that needed more memory: 798 s on 8 vCPUs (AMD EPYC).", "ωB97M-V single point (151 atoms): 3,016 s on 16 vCPUs (Intel Xeon)."]}